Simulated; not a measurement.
{"material": "amorphous SiO₂/largely crystalline HfO₂ with an oxide layer of 75% Al and 25% P", "family": "dipole layers between amorphous silica and largely crystalline hafnia", "design": {"dopant": "Al", "codopant": "P", "share": 25}, "added_cations_1e14_per_cm2": {"Al": 5.44, "P": 1.81}, "method": "Learned potentials made this structure. NEP89 quenched the two films, and PET-MAD relaxed them, and then, with every mass set to 25 u, melted the middle of the stack at 5000 K, held it at 3200 K for 4.5 ps, cooled it to 1400 K in 9 ps and then to 100 K, and relaxed it. r²SCAN at 500 eV (PAW, Γ point, dipole correction) then relaxed it for up to 12 steps, towards 0.12 eV/Å. Atoms tagged 0 stayed where the potentials put them, and those tagged 2 moved as one body. The undoped stacks' and crystalline oxides' values were calculated beforehand in the DFT code, with the same PAW files. A threshold shift is the vacuum step of a blank, which is the same stack with a layer of HfO₂, less this stack's. In trials with P alone, no chain of bonds joined the silica to the hafnia in 3 of 16 cells. The shift of such a cell is that of two separate faces with the oxide between them, and not of a bonded gate stack.", "check_against_measurements": "This method missed its check: for six elements, differences between mean shifts were 0.32 V off, where 0.25 was allowed and predicting no change gives 0.44. That supports a large change's direction, and not its size. The other quantities are unchecked. Measured with Al alone, in other stacks: +40 mV for each 10¹⁴/cm² (Suarez-Segovia et al., IEEE Electron Device Letters), and +0.12 V for 0.56 nm of its oxide (Zheng et al., IEEE Transactions on Electron Devices, 2022). No measured shift was compared for P.", "limits": "There is no silicon channel, gate metal or fixed charge, and the layer was put at the interface by hand. The potentials have no explicit long-range electrostatics. PET-MAD's energies favour large dipoles more than r²SCAN's do, so it probably exaggerates differences between layers. The slab's free faces can set its gap. The melt's height is fixed by an assumed volume for each oxide, which the added thickness mostly repeats.", "note": "This is one small glass. Its step scatters from glass to glass by 0.6 to 1.2 V, depending on the layer, so only the mean of many is a prediction. A state's shares are as the DFT code divides it among the atoms, and another division would give other shares.", "zero_of_the_shifts": "The blank only adds HfO₂ to HfO₂, which should shift nothing, yet its vacuum step lies 0.26 ± 0.05 V from that of the stack with no layer, for an unknown cause. So the zero of these shifts is unsure by about that much, and those from the blank were mostly more negative than the measured ones.", "threshold_shift_of_all_cells_V": {"mean": 0.041, "standard_error": 0.094, "cells": 127, "mean_from_the_stack_with_no_layer": 0.302}, "r2SCAN": {"vacuum_step_hafnia_less_silica_eV": -0.179, "slab_gap_eV": 4.375, "highest_filled_state_shares": {"Si": 0.0, "O": 0.95, "Hf": 0.05, "Al": 0.0, "P": 0.0}, "lowest_empty_state_shares": {"Si": 0.22, "O": 0.69, "Hf": 0.05, "Al": 0.03, "P": 0.0}, "threshold_shift_V": -1.194, "largest_force_left_eV_per_angstrom": 0.094, "dopants": {"Al": {"effective_coordination_number": 3.98, "oxygen_bond_angstrom": 1.779, "share_of_its_oxygens_on_Si": 0.2, "share_of_its_oxygens_on_Hf": 0.6}, "P": {"effective_coordination_number": 3.96, "oxygen_bond_angstrom": 1.538, "share_of_its_oxygens_on_Si": 0.12, "share_of_its_oxygens_on_Hf": 0.5}}, "Si_O_Si_bridges": 45, "oxygens_on_one_Si": 6, "O_O_bonds": 0}, "structure_from_the_learned_potentials": {"cell_angstrom": [10.5, 10.5, 29.0], "elements": "Si Si Si O Si O Si O O O O Si Si Si Si O O Si O Si Si O O Si O Si O O Si O O Si O Si O Si Si O Si Si Si O O O O O O O O Si O O O O Si O O O O O O O O O O O O O O O O O O Hf Hf O O O O O O O O O Hf O O O O O O O O Hf O O O Hf O Hf O O Hf O Hf Hf Hf O O O Hf O O Hf Hf O O Hf O O Hf Hf O O O Hf Hf O O Hf Hf O Hf O O O O Hf Hf O O Hf O O O O O Al Al O Al Al O O O O P Al O O O O P Al O O", "tags": "1011110001110111010111011010011010000100011100000101010010010000010101112111121121112221222121112212112211222222221122221121211112112121121212211111111111111111111111", "positions_angstrom": [[2.699, 7.188, 12.944], [4.583, 10.281, 6.255], [4.5, 6.025, 10.652], [0.251, 0.181, 11.876], [9.449, 10.367, 10.978], [8.388, 3.942, 10.196], [7.96, 3.932, 8.641], [3.571, 0.845, 5.497], [2.392, 4.998, 7.759], [4.236, 2.171, 11.762], [5.683, 6.748, 9.819], [8.228, 6.787, 12.186], [2.43, 1.911, 6.014], [2.673, 1.802, 11.402], [5.199, 2.878, 10.588], [2.744, 1.054, 9.979], [4.439, 0.126, 7.858], [1.214, 4.278, 12.588], [9.932, 1.533, 7.513], [8.679, 4.037, 11.787], [7.321, 1.452, 12.241], [4.209, 6.935, 12.067], [4.771, 2.489, 9.036], [1.382, 10.008, 12.821], [4.961, 4.471, 10.866], [3.667, 1.329, 8.66], [3.133, 6.184, 9.856], [2.744, 3.464, 5.586], [8.448, 7.494, 6.812], [9.076, 7.241, 13.504], [2.552, 0.683, 12.576], [3.612, 7.319, 6.542], [1.967, 5.732, 12.713], [7.721, 10.218, 6.074], [0.664, 5.128, 5.893], [2.115, 6.365, 8.591], [6.062, 6.389, 8.281], [8.103, 0.054, 11.873], [2.249, 4.91, 6.134], [8.604, 1.15, 8.367], [9.87, 1.815, 5.91], [1.878, 3.194, 11.532], [9.876, 8.994, 10.27], [9.011, 6.708, 10.723], [9.361, 3.34, 5.572], [0.924, 1.578, 5.445], [7.606, 2.42, 8.182], [9.434, 7.773, 8.09], [8.337, 8.736, 5.772], [9.879, 7.511, 9.625], [4.711, 6.505, 7.42], [6.573, 2.13, 10.915], [7.852, 10.403, 7.686], [6.968, 7.729, 11.989], [9.651, 4.77, 6.316], [9.295, 4.494, 7.888], [0.754, 6.672, 9.408], [6.132, 10.405, 5.728], [3.072, 6.178, 5.486], [1.315, 3.478, 14.013], [4.128, 8.732, 5.956], [7.008, 7.414, 7.506], [8.808, 6.131, 5.982], [6.715, 4.896, 8.27], [2.352, 7.602, 7.552], [1.001, 10.177, 14.341], [8.712, 0.802, 5.33], [1.859, 8.489, 12.375], [2.51, 1.845, 7.641], [9.197, 0.973, 9.835], [7.761, 5.223, 12.386], [10.221, 4.46, 12.085], [8.668, 1.649, 23.596], [0.738, 8.507, 18.0], [6.307, 1.132, 17.729], [1.577, 9.777, 19.362], [7.493, 2.086, 16.56], [8.638, 3.4, 21.642], [3.949, 0.376, 14.788], [1.987, 3.698, 18.885], [0.983, 8.635, 23.67], [4.355, 8.626, 19.794], [7.422, 1.666, 19.35], [2.441, 9.082, 16.981], [4.792, 5.137, 22.126], [8.671, 8.641, 23.606], [8.635, 10.388, 21.65], [7.539, 7.96, 16.118], [5.912, 3.391, 21.83], [3.422, 1.642, 23.608], [8.641, 6.899, 21.641], [4.323, 1.573, 20.05], [0.668, 6.894, 21.841], [0.6, 4.991, 18.243], [8.448, 10.212, 14.798], [7.46, 4.94, 19.69], [3.423, 8.632, 23.596], [7.382, 6.89, 23.222], [9.885, 1.688, 20.051], [10.048, 5.145, 22.128], [9.357, 3.802, 17.806], [5.377, 3.112, 18.179], [7.376, 3.395, 23.222], [3.389, 6.871, 21.648], [4.006, 6.829, 18.814], [3.388, 10.316, 19.402], [10.048, 8.64, 22.139], [3.382, 10.394, 21.652], [3.383, 3.382, 21.642], [3.421, 5.128, 23.602], [10.048, 1.643, 22.134], [0.981, 1.643, 23.665], [0.978, 5.143, 23.66], [7.379, 10.392, 23.23], [3.961, 8.921, 15.729], [1.993, 6.717, 18.492], [0.66, 3.393, 21.844], [2.133, 10.389, 23.24], [6.232, 8.638, 23.654], [0.661, 10.39, 21.856], [8.536, 3.322, 19.588], [3.765, 3.457, 19.54], [6.227, 5.142, 23.652], [5.636, 8.644, 14.233], [8.668, 5.149, 23.593], [9.148, 6.971, 15.495], [8.913, 0.013, 19.456], [10.002, 10.332, 17.713], [7.222, 9.902, 18.461], [2.131, 6.885, 23.233], [8.461, 6.64, 19.523], [9.636, 8.589, 19.844], [4.791, 1.642, 22.132], [6.8, 7.33, 18.83], [6.229, 1.648, 23.655], [4.08, 0.804, 17.593], [9.828, 6.705, 17.85], [4.799, 8.636, 22.13], [10.086, 0.038, 15.684], [5.907, 10.392, 21.846], [10.056, 5.072, 19.994], [2.132, 3.389, 23.231], [5.914, 6.887, 21.832], [4.508, 5.245, 19.999], [8.416, 2.627, 12.557], [4.546, 3.092, 15.882], [4.698, 9.758, 11.97], [5.486, 8.355, 12.515], [6.979, 9.368, 15.083], [8.926, 5.05, 15.461], [8.252, 3.703, 16.359], [4.589, 0.563, 13.09], [1.947, 2.025, 15.956], [4.832, 7.801, 17.195], [5.938, 9.95, 16.398], [3.154, 7.578, 14.421], [5.206, 4.05, 16.916], [3.621, 1.571, 16.053], [10.096, 2.313, 15.499], [6.56, 4.556, 16.475], [10.458, 8.453, 16.041], [1.032, 4.348, 16.298], [0.93, 3.073, 15.484], [6.519, 8.476, 17.553], [4.224, 5.115, 17.401], [6.23, 1.161, 13.371]]}, "structure_after_r2SCAN": {"cell_angstrom": [10.5, 10.5, 29.0], "elements": "Si Si Si O Si O Si O O O O Si Si Si Si O O Si O Si Si O O Si O Si O O Si O O Si O Si O Si Si O Si Si Si O O O O O O O O Si O O O O Si O O O O O O O O O O O O O O O O O O Hf Hf O O O O O O O O O Hf O O O O O O O O Hf O O O Hf O Hf O O Hf O Hf Hf Hf O O O Hf O O Hf Hf O O Hf O O Hf Hf O O O Hf Hf O O Hf Hf O Hf O O O O Hf Hf O O Hf O O O O O Al Al O Al Al O O O O P Al O O O O P Al O O", "tags": "1011110001110111010111011010011010000100011100000101010010010000010101112111121121112221222121112212112211222222221122221121211112112121121212211111111111111111111111", "positions_angstrom": [[2.724, 7.061, 12.89], [4.583, 10.281, 6.255], [4.508, 5.973, 10.623], [0.301, 0.104, 11.831], [9.465, 10.316, 10.966], [8.404, 3.882, 10.184], [7.96, 3.932, 8.641], [3.571, 0.845, 5.497], [2.392, 4.998, 7.759], [4.247, 2.118, 11.738], [5.681, 6.735, 9.812], [8.267, 6.684, 12.149], [2.43, 1.911, 6.014], [2.699, 1.71, 11.378], [5.21, 2.839, 10.59], [2.778, 0.957, 9.959], [4.439, 0.126, 7.858], [1.243, 4.15, 12.512], [9.932, 1.533, 7.513], [8.696, 3.962, 11.775], [7.327, 1.394, 12.21], [4.241, 6.846, 12.036], [4.771, 2.489, 9.036], [1.437, 9.881, 12.745], [4.979, 4.432, 10.846], [3.667, 1.329, 8.66], [3.139, 6.163, 9.841], [2.744, 3.464, 5.586], [8.448, 7.494, 6.812], [9.147, 7.077, 13.454], [2.606, 0.568, 12.53], [3.612, 7.319, 6.542], [2.006, 5.596, 12.646], [7.721, 10.218, 6.074], [0.664, 5.128, 5.893], [2.115, 6.365, 8.591], [6.062, 6.389, 8.281], [8.118, 0.006, 11.844], [2.249, 4.91, 6.134], [8.604, 1.15, 8.367], [9.87, 1.815, 5.91], [1.882, 3.094, 11.417], [9.853, 8.922, 10.29], [9.027, 6.595, 10.673], [9.361, 3.34, 5.572], [0.924, 1.578, 5.445], [7.606, 2.42, 8.182], [9.434, 7.773, 8.09], [8.337, 8.736, 5.772], [9.873, 7.462, 9.618], [4.711, 6.505, 7.42], [6.584, 2.08, 10.883], [7.852, 10.403, 7.686], [7.047, 7.666, 11.925], [9.651, 4.77, 6.316], [9.295, 4.494, 7.888], [0.754, 6.647, 9.394], [6.132, 10.405, 5.728], [3.072, 6.178, 5.486], [1.382, 3.257, 13.872], [4.128, 8.732, 5.956], [7.008, 7.414, 7.506], [8.808, 6.131, 5.982], [6.715, 4.896, 8.27], [2.352, 7.602, 7.552], [1.078, 9.984, 14.27], [8.712, 0.802, 5.33], [1.914, 8.368, 12.274], [2.51, 1.845, 7.641], [9.218, 0.922, 9.818], [7.754, 5.135, 12.35], [10.241, 4.374, 12.057], [8.875, 1.276, 23.441], [0.872, 8.193, 17.887], [6.46, 0.821, 17.622], [1.749, 9.414, 19.259], [7.697, 1.733, 16.462], [8.845, 3.026, 21.486], [4.033, 0.136, 14.702], [2.206, 3.374, 18.694], [1.19, 8.262, 23.514], [4.535, 8.263, 19.663], [7.6, 1.333, 19.228], [2.534, 8.82, 16.872], [5.0, 4.764, 21.971], [8.879, 8.268, 23.45], [8.842, 10.015, 21.494], [7.633, 7.626, 16.031], [6.119, 3.017, 21.674], [3.629, 1.268, 23.453], [8.848, 6.526, 21.485], [4.569, 1.192, 19.882], [0.875, 6.52, 21.685], [0.807, 4.686, 18.111], [8.522, 9.917, 14.69], [7.664, 4.576, 19.558], [3.631, 8.259, 23.441], [7.589, 6.517, 23.067], [10.072, 1.321, 19.895], [10.255, 4.772, 21.972], [9.561, 3.481, 17.659], [5.56, 2.808, 18.023], [7.584, 3.022, 23.067], [3.596, 6.497, 21.493], [4.17, 6.462, 18.696], [3.558, 9.945, 19.282], [10.255, 8.267, 21.984], [3.59, 10.021, 21.496], [3.59, 3.008, 21.487], [3.629, 4.755, 23.447], [10.256, 1.269, 21.979], [1.188, 1.27, 23.509], [1.186, 4.77, 23.505], [7.587, 10.019, 23.075], [4.076, 8.703, 15.669], [2.149, 6.389, 18.346], [0.867, 3.019, 21.688], [2.34, 10.015, 23.084], [6.44, 8.265, 23.498], [0.868, 10.017, 21.701], [8.744, 2.964, 19.43], [3.954, 3.07, 19.404], [6.434, 4.768, 23.496], [5.704, 8.395, 14.156], [8.876, 4.776, 23.438], [9.264, 6.656, 15.44], [9.047, -0.337, 19.343], [10.139, 10.027, 17.612], [7.329, 9.561, 18.388], [2.339, 6.511, 23.078], [8.623, 6.282, 19.376], [9.818, 8.226, 19.677], [4.998, 1.269, 21.977], [6.952, 6.965, 18.704], [6.436, 1.274, 23.5], [4.199, 0.502, 17.458], [9.966, 6.361, 17.672], [5.007, 8.263, 21.974], [10.143, -0.253, 15.604], [6.114, 10.018, 21.69], [10.264, 4.726, 19.842], [2.339, 3.015, 23.076], [6.121, 6.514, 21.676], [4.686, 4.858, 19.836], [8.432, 2.551, 12.534], [4.699, 2.808, 15.743], [4.781, 9.653, 11.904], [5.54, 8.237, 12.437], [7.094, 9.022, 15.001], [9.105, 4.732, 15.284], [8.492, 3.342, 16.191], [4.637, 0.425, 13.042], [2.071, 1.794, 15.789], [4.938, 7.542, 17.107], [6.08, 9.658, 16.308], [3.164, 7.421, 14.366], [5.414, 3.749, 16.757], [3.735, 1.328, 15.963], [10.2, 2.085, 15.388], [6.781, 4.187, 16.296], [10.552, 8.184, 15.928], [1.187, 4.112, 16.147], [1.045, 2.835, 15.349], [6.628, 8.154, 17.48], [4.484, 4.868, 17.21], [6.229, 1.115, 13.321]]}, "run_times": ["melt and quench of 2 cells with the learned potential PET-MAD, 64 runs (166 atoms): 2,057 to 5,194 s each on 4 vCPUs (AMD EPYC, Intel Xeon).", "r²SCAN relaxation, 127 runs (166 atoms): 99 to 726 s each on 16 vCPUs (AMD EPYC, Intel Xeon).", "HSE06 single point, 4 runs (166 atoms): 439 to 823 s each on 16 vCPUs (AMD EPYC, Intel Xeon)."]}